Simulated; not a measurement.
{"molecule": "SbOF", "what": "The cross section and rate for the ionisation of fluorooxoantimony by electrons, with its polarisability, in the gas", "formula": "FOSb", "about": "Each species is calculated as one molecule in vacuum, in its lowest form found. Molecules are chosen to fill series, and some have never been made.", "series": ["The ions of MOF, in the gas", "The ions of Sb(O)X, in the gas", "The ions of SbOₙF, in the gas", "The ions of SbOFₙ, in the gas"], "method": {"structure": "The lowest form found of the neutral, a singlet, from starts that the learned potential OrbMol-v2 proposed. It was relaxed in ωB97X-D3(BJ), in PySCF.", "cross_section": "The binary-encounter-Bethe (BEB) model of Kim and Rudd (Phys. Rev. A 50, 3954), a formula with no fitted constant, on the binding and kinetic energies of Hartree–Fock orbitals from PySCF 2.15.1. Those are in def2-TZVP. The level with the largest share (58%) of the orbital that ωB97X-D3(BJ)'s ion lacks is moved to ωB97M-V's vertical ionisation energy, as is any that lies above that, and the others keep Hartree–Fock's energies, which are often too deep. The rates depend strongly on those levels, so they're rougher than the peak. It's the total over all the ions that a collision gives, but leaves out excitation followed by autoionisation. Orbitals of like energies are listed together. Atoms beyond Ne have that basis uncontracted, and SBKJC core potentials, after Huo and Kim (Chem. Phys. Lett. 319, 576). Ionisation from those cores is left out.", "on_G₀W₀'s_levels": "The same sum, on ωB97X-D3(BJ)'s orbitals in that basis, with their binding energies from PySCF's G₀W₀ (density-fitted, by analytic continuation), and with no level moved. Each estimates a band of the photoelectron spectrum, without spin–orbit coupling, though beyond about 20 eV a real band often breaks up into satellites. Levels that DFT puts deeper than 40 eV only keep DFT's energies, and are marked so. A level's make-up is Löwdin's, in the free atoms' orbitals.", "dipole_and_polarisability": "ωB97M-V without its VV10 term, in PySCF, with all electrons in x2c-TZVPPall and diffuse functions. The polarisability is the electronic part alone, from the dipole in small static fields."}, "checks_against_measurements": ["On 13 measured peak cross sections of main-group molecules (etchants, CO2 and halides of Si, Ga, Ge and Sn), BEB on Hartree–Fock's levels is off by a mean of 1.54 Å² (20.6%), and it misses the limits that were set beforehand (20% in values, 50% in their differences, and 85% of those with the right sign). Its mean signed error is -9.8%, and its largest is 3.71 Å². Its differences between related molecules are 38% off, and 10 of the 11 that are clearly not zero have the right sign. On those 13, BEB on G₀W₀'s levels is off by 22.7%, and misses the limits too. On 7 more (alcohols, oxides of nitrogen and C2H2), which are too few to judge, the two are off by 12.5% and 20.6%, or 16.1% and 19.5% with a rough value for SiMe4.", "The rates, and the cross sections away from the peak, aren't checked.", "On 240 measured photoelectron bands up to 20 eV, of 50 small closed-shell molecules with no metal (matched in order), G₀W₀ is off by a mean of 0.24 eV (1.6%) and at most 1.0 eV, which passes the limit of 3% that was set beforehand. On 58 measured first bands of closed shells, many with heavy atoms, G₀W₀ is off by a mean of 0.15 eV (1.3%) and at most 0.5 eV, which passes the limit of 3% that was set beforehand. Radicals' aren't checked.", "On 16 measured polarisabilities (of hydrides, halides, three metallocenes and OsO4), ωB97M-V is off by a mean of 0.31 Å³ (3.6%), which passes the limit of 6% that was set beforehand, as do its trends. It had no case like this one, so this counts as unchecked."], "vertical_ionisation_energy_eV": {"ωB97M-V": 10.67, "PBE0-D3(BJ)": 10.61, "r²SCAN-D4": 10.65, "B2GP-PLYP-D3(BJ)": 10.93, "CCSD(T)": 10.9}, "Hartree–Fock_orbitals_[binding_eV,kinetic_eV,electrons]": [[11.9, 43.6, 2, "moved to the ionisation energy"], [12.1, 46.3, 2], [13.0, 54.2, 2], [16.1, 54.2, 2], [17.2, 79.1, 4], [20.3, 50.7, 2], [33.8, 72.2, 2], [42.1, 103.2, 2], [559.0, 794.7, 2], [714.8, 1013.5, 2]], "BEB_cross_section_Å²": {"12 eV": 0.124, "15 eV": 0.706, "20 eV": 1.86, "30 eV": 3.77, "50 eV": 5.49, "70 eV": 6.02, "100 eV": 6.07, "200 eV": 5.09, "500 eV": 3.14, "1000 eV": 1.94}, "its_peak": {"eV": 86, "Å²": 6.11}, "BEB_rate_coefficient_for_Maxwellian_electrons_m³_per_s": {"kT = 2 eV": {"value": 1e-16, "with_the_methods'_highest_and_lowest_ionisation_energies": [9.1e-17, 1e-16]}, "kT = 3 eV": {"value": 9.3e-16, "with_the_methods'_highest_and_lowest_ionisation_energies": [8.8e-16, 9.5e-16]}, "kT = 5 eV": {"value": 6.7e-15, "with_the_methods'_highest_and_lowest_ionisation_energies": [6.4e-15, 6.8e-15]}, "kT = 10 eV": {"value": 3.8e-14, "with_the_methods'_highest_and_lowest_ionisation_energies": [3.7e-14, 3.8e-14]}}, "on_G₀W₀'s_levels": {"G₀W₀_levels_[binding_eV,kinetic_eV,electrons,make-up]": [[10.9, 55.5, 2, "70% O 2p"], [11.6, 51.6, 4, "70% O 2p"], [14.8, 68.7, 4, "68% F 2p"], [14.9, 76.0, 2, "90% F 2p"], [18.3, 42.8, 2, "45% Sb 5s, 33% F 2p"], [28.3, 72.0, 2, "78% O 2s"], [35.9, 103.2, 2, "90% F 2s"], [522.6, 794.0, 2, "100% O 1s", "DFT's"], [673.1, 1012.9, 2, "100% F 1s", "DFT's"]], "BEB_cross_section_Å²": {"12 eV": 0.128, "15 eV": 0.795, "20 eV": 2.23, "30 eV": 4.31, "50 eV": 6.18, "70 eV": 6.74, "100 eV": 6.77, "200 eV": 5.66, "500 eV": 3.48, "1000 eV": 2.15}, "its_peak": {"eV": 85, "Å²": 6.82}, "BEB_rate_coefficient_for_Maxwellian_electrons_m³_per_s": {"kT = 2 eV": 1.1e-16, "kT = 3 eV": 1.1e-15, "kT = 5 eV": 7.8e-15, "kT = 10 eV": 4.3e-14}, "agreement": "Its first level, at 10.94 eV, is 3% above ωB97M-V's vertical ionisation energy without its spin–orbit shift. Its peak is 12% above that on Hartree–Fock's levels, and its rate at kT = 3 eV is 17% above theirs."}, "in_ωB97M-V": {"dipole_moment_D": 4.24, "mean_polarisability_Å³": 5.83}, "atoms_in_ωB97X-D3(BJ)_Å": "Sb 0.000 0.000 0.000; O -1.631 -0.647 0.297; F 0.779 -1.303 -1.169", "run_times": ["ωB97X-D3(BJ) relaxations of a neutral species, with its vibrations, and its single points in four functionals and with spin–orbit coupling, and its ions at that structure, its Hartree–Fock orbitals and its dipole in small fields, in PySCF (3 atoms): 118 s on 4 vCPUs (Intel Xeon).", "ωB97X-D3(BJ) single points of a neutral and its cation, with the neutral's Hartree–Fock orbitals and G0W0 levels, in PySCF (3 atoms): 14 s on 4 vCPUs (AMD EPYC)."]}